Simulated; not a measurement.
{"title": "First ligand exchange, on α-cristobalite SiO₂(101) with 4.9 single silanols per nm²: Ni(dmap)₂ binds at O–H and loses dmap as Hdmap", "sort": "first ligand exchange", "process": "Steps of this sort occur in a precursor's half-cycle of atomic layer deposition. These molecules and this surface are one of many combinations that were calculated for comparison, and need not be a working process.", "equation": "O–H* + Ni(dmap)₂ → O–Ni(dmap)* + Hdmap", "notation": "A star marks what is bound to the surface. dmap is 1-dimethylamino-2-propoxo.", "surface": "α-cristobalite SiO₂(101) with 4.9 single silanols per nm²", "molecules": ["Ni(dmap)₂, bis(1-dimethylamino-2-propoxo)nickel", "Hdmap, 1-dimethylamino-2-propanol"], "series": [{"series": "on α-cristobalite SiO₂(101) with 4.9 single silanols per nm²: M(dmap)₂ binds at O–H and loses dmap as Hdmap", "what_changes": "the central atom M", "here": "Ni"}, {"series": "on α-cristobalite SiO₂(101) with 4.9 single silanols per nm²: NiL₂ binds at O–H and loses L as HL", "what_changes": "the ligand L", "here": "dmap"}], "method": {"slab": "The slab was cut from the bulk crystal, with two sheets of tetrahedra. Its lowest layers are held at the bulk's places, and their cut bonds are capped with H. Its top was annealed with the learned potential PET-MAD-S 1.6, and r²SCAN+rVV10 then chose among several forms. The cell has r²SCAN+rVV10's own lattice constants. For this record DFT relaxed all but the 40 held atoms of the slab's 112 (Si₃₂H₁₆O₆₄), in a periodic cell of 12.86 by 12.86 Å at 99° (1.63 nm²) that is 27.5 Å high.", "dft": "Plane-wave PAW DFT in our DFT code, with a cutoff of 540 eV (around which the plane waves fade out), the Γ point alone, Gaussian smearing of 0.01 eV and a dipole correction. Each gas is one molecule in a box, at the same cutoff. Structures were converged on r²SCAN+rVV10's own forces, to 0.03 eV/Å unless a doubt says otherwise, by our optimiser, in which a learned potential only chooses the next point. Each energy is then a single point with a search for lower electronic states, magnetic ones included. The values in HSE06-D3(BJ), rev-vdW-DF2, RPBE and ωB97M-V are such single points on r²SCAN+rVV10's structures, and not those methods' own minima or saddles. RPBE has no dispersion term, so can put a state that dispersion binds, as it does a large adsorbed molecule, far too high.", "search": "Paths were searched with the potential PET-MAD (PET-MAD-S 1.6, learned from r²SCAN without spin), with D3(BJ) added. From 16 choices of reacting atoms it relaxed 203 poses with the bonds half made, tried to climb from 32 of them to saddles, and drove the bonds from 20 other starts, and found 25 paths, repeats included. The choices were of these sorts: at an OH bonded to one Si, with that group's own hydrogen; at an OH bonded to one Si, with the proton of a neighbour, an OH bonded to one Si; at an OH bonded to one Si, with that group's own hydrogen, from a start that also touches an OH bonded to one Si. A second learned potential made 165 further searches for saddles and relaxed 200 poses of the adsorbed gas. The path that is given began as the second potential's proposal. 6 of the lowest paths were then tried in DFT. The record gives one that runs downhill from the gas if there is one, and otherwise the lowest, preferring those without side reactions. Each saddle has a negative curvature in DFT, and was followed down on both sides. A lower path, or another reaction altogether, may exist. Any barrier between the gas and the path's start wasn't searched for in DFT.", "zero_point_terms": "They are harmonic, from the vibrations of 15 atoms at and around the reacting bonds, with all the others held. Each is for r²SCAN+rVV10's own states, and needn't suit a method whose value is between others. None is given for a value whose free molecule isn't wholly among those atoms.", "warnings": "The optimiser's points go through the program's interface for dynamics, which can warn of a trajectory's energy whenever the search jumps to an unrelated structure. A real change of electronic state at a given structure shows against its single point, and is then listed as a doubt."}, "known_errors": ["This sort of step missed our check against measurements. Against 4 measured apparent activation energies, of silanes with silica's OH and of water with Al–CH₃, with zero-point terms added, r²SCAN+rVV10 was off by 0.27 eV on average (31% of their mean size), and too low in 2. On the same structures the error was 0.26 eV (30%) in HSE06-D3(BJ), 0.28 eV (33%) in rev-vdW-DF2, 0.48 eV (56%) in RPBE. Of 5 differences over 0.3 eV between those cases, r²SCAN+rVV10 had the right sign in 3, and was off by 0.45 eV (55%) on average. One reference was measured in supercritical CO₂, and one is our slope through two measured rates. No barrier of a metal precursor, or on a nitride, was checked. As a rough test of energies, one molecule's ligand exchanges in r²SCAN+rVV10 released this share of a whole cycle's measured heat, which includes the film's condensation: 72% for Al₂O₃.", "In 97 random steps of this kind, searched with one potential, a second search with twice the tries found a path more than 0.1 eV lower, or one with no barrier, in 16, where barriers averaged 0.9 eV. Three slower ones hadn't ended, and neither search can find a mechanism that wasn't among its routes.", "On our structures, mostly of non-metals, VASP's single points repeated 133 of r²SCAN+rVV10's barriers to 0.008 eV on average (1% of their mean size), and 159 reaction energies to 0.012 eV (1%). A finer k-mesh moved such values by under 0.01 eV on average (under 1%), and by 0.17 eV at most.", "Energies are electronic ones, extrapolated to no smearing, with no zero-point, thermal or entropy terms and no spin–orbit coupling. They hold for this slab and coverage, and the slab's size wasn't varied for this case."], "doubts": ["Some of these results are doubtful; see the notes after them."], "reacting_bonds": {"site_and_mechanism": "at an OH bonded to one Si, with that group's own hydrogen, from a start that also touches an OH bonded to one Si (as the search began, since a pair that it drew together doesn't meet on the path)", "bonds_to_form": ["H102–O114", "Ni113–O98"], "bonds_to_break": ["O98–H102"], "pairs_that_the_search_drew_together": ["Ni113–O106"], "bonds_free_to_break_or_stay": ["Ni113–O114", "Ni113–N118"]}, "outcome": "One saddle was found on the path. The path's largest rise is from the adsorbed complex to the products apart.", "values": [{"quantity": "barrier", "definition": "The energy of the saddle less that of the adsorbed complex. The path itself starts 0.34 eV above the latter, and no barrier between those two was calculated.", "eV": {"r²SCAN+rVV10": 0.34, "HSE06-D3(BJ)": 0.14, "rev-vdW-DF2": 1.0, "RPBE": 0.81, "ωB97M-V": 0.2}, "agreement": "The slab's 4 methods with dispersion span 0.86 eV, or 253% of r²SCAN+rVV10's value.", "zero_point_term_to_add_eV": {"r²SCAN+rVV10": -0.1}}, {"quantity": "saddle's energy from the gas", "definition": "The energy of the saddle less that of the reactants apart. It's negative where the saddle lies below the gas's level.", "eV": {"r²SCAN+rVV10": -1.46, "HSE06-D3(BJ)": -1.71, "rev-vdW-DF2": -0.65, "RPBE": 0.58, "ωB97M-V": -1.61}, "agreement": "The slab's 4 methods with dispersion agree on the sign, and span 1.06 eV, or 73% of r²SCAN+rVV10's value. RPBE, without dispersion, has the opposite sign to r²SCAN+rVV10."}, {"quantity": "reverse barrier", "definition": "The energy of the saddle less that of the path's end.", "eV": {"r²SCAN+rVV10": 0.21, "HSE06-D3(BJ)": 0.21, "rev-vdW-DF2": 0.14, "RPBE": 0.06, "ωB97M-V": 0.36}, "agreement": "The slab's 4 methods with dispersion span 0.22 eV, or 105% of r²SCAN+rVV10's value.", "zero_point_term_to_add_eV": {"r²SCAN+rVV10": -0.11}}, {"quantity": "largest rise", "definition": "Each method's own largest rise from one state to a later one, between the reactants and the products, among the states that it calculated. In r²SCAN+rVV10 it's from the adsorbed complex to the products apart.", "eV": {"r²SCAN+rVV10": 1.7, "HSE06-D3(BJ)": 1.42, "rev-vdW-DF2": 2.02, "RPBE": 0.81, "ωB97M-V": 1.7}, "agreement": "The slab's 4 methods with dispersion span 0.60 eV, or 35% of r²SCAN+rVV10's value."}, {"quantity": "adsorption energy", "definition": "The energy of the adsorbed complex less that of the reactants apart. It's negative where the gas binds, before it reacts. Only places near the reacting sites were searched.", "eV": {"r²SCAN+rVV10": -1.8, "HSE06-D3(BJ)": -1.85, "rev-vdW-DF2": -1.66, "RPBE": -0.23, "ωB97M-V": -1.81}, "agreement": "The slab's 4 methods with dispersion agree on the sign, and span 0.19 eV, or 11% of r²SCAN+rVV10's value. RPBE, without dispersion, has the same sign as r²SCAN+rVV10."}, {"quantity": "reaction energy", "definition": "The energy of the products apart less that of the reactants apart. It's negative where the step releases energy. The surface after was relaxed from this path's end, and may not be in its lowest form.", "eV": {"r²SCAN+rVV10": -0.1, "HSE06-D3(BJ)": -0.5, "rev-vdW-DF2": 0.36, "RPBE": 0.28, "ωB97M-V": -0.26}, "agreement": "The slab's 4 methods with dispersion disagree on the sign, and span 0.86 eV. RPBE, without dispersion, has the opposite sign to r²SCAN+rVV10."}, {"quantity": "reaction energy to the lowest product found", "definition": "The same equation's energy, to the lowest product of a separate search over sites and conformers, which a learned potential proposed and DFT relaxed. No path to that product was calculated. This case's series take this value. Its route or site, before it relaxed: at an OH bonded to one Si, with that group's own hydrogen, from a start that also touches an OH bonded to one Si. In it O98 is bonded to Si74 and Ni113; O106 is bonded to H110 and Si82; Ni113 is bonded to O133, O98 and N137. It's the lower of the two in r²SCAN+rVV10, but in RPBE the product of the plain reaction energy lies lower.", "eV": {"r²SCAN+rVV10": -0.29, "HSE06-D3(BJ)": -0.71, "rev-vdW-DF2": 0.22, "RPBE": 0.38, "ωB97M-V": -0.54}, "agreement": "The slab's 4 methods with dispersion disagree on the sign, and span 0.93 eV, or 321% of r²SCAN+rVV10's value. RPBE, without dispersion, has the opposite sign to r²SCAN+rVV10."}, {"quantity": "reaction energy before anything leaves", "definition": "The energy of the path's end less that of the reactants apart.", "eV": {"r²SCAN+rVV10": -1.67, "HSE06-D3(BJ)": -1.91, "rev-vdW-DF2": -0.79, "RPBE": 0.52, "ωB97M-V": -1.97}, "agreement": "The slab's 4 methods with dispersion agree on the sign, and span 1.18 eV, or 71% of r²SCAN+rVV10's value. RPBE, without dispersion, has the opposite sign to r²SCAN+rVV10."}, {"quantity": "desorption energy of what leaves", "definition": "The energy of the products apart less that of the path's end. It includes the surface's relaxation afterwards, and no barrier to it was searched for.", "eV": {"r²SCAN+rVV10": 1.57, "HSE06-D3(BJ)": 1.42, "rev-vdW-DF2": 1.15, "RPBE": -0.24, "ωB97M-V": 1.7}, "agreement": "The slab's 4 methods with dispersion agree on the sign, and span 0.55 eV, or 35% of r²SCAN+rVV10's value. RPBE, without dispersion, has the opposite sign to r²SCAN+rVV10."}], "rate_constants": {"about": "log₁₀ of rates in s⁻¹ over one saddle at one site, by harmonic transition-state theory. Each takes its method's energies, and r²SCAN+rVV10's quantum vibrations of the atoms that the zero-point terms cover, with those under 50 cm⁻¹ raised to that. The spread is that of the methods with dispersion. It isn't the whole error, since tunnelling, other paths, anharmonic motion and the other atoms' entropy are left out. None is given where a barrier is too low for the theory, or from a molecule that the method binds by under 3kT. They haven't been checked against measurements, and aren't rates of growth or etching.", "tables": [{"of": "From the adsorbed complex over the saddle. The molecule can desorb instead, so this doesn't rank gases by how readily they react. The products lie above this saddle, so the whole step can be far slower.", "rates": [{"celsius": 100, "log10_per_second": {"r²SCAN+rVV10": 9.4, "HSE06-D3(BJ)": null, "rev-vdW-DF2": 0.5, "RPBE": 3.1, "ωB97M-V": 11.3}}, {"celsius": 200, "log10_per_second": {"r²SCAN+rVV10": 10.2, "HSE06-D3(BJ)": null, "rev-vdW-DF2": 3.2, "RPBE": 5.2, "ωB97M-V": 11.7}}, {"celsius": 300, "log10_per_second": {"r²SCAN+rVV10": 10.7, "HSE06-D3(BJ)": null, "rev-vdW-DF2": 4.9, "RPBE": 6.6, "ωB97M-V": 11.9}}, {"celsius": 400, "log10_per_second": {"r²SCAN+rVV10": 11.0, "HSE06-D3(BJ)": null, "rev-vdW-DF2": 6.1, "RPBE": 7.5, "ωB97M-V": 12.1}}]}, {"of": "Backwards from the path's end over the saddle. The molecule can desorb instead, so this doesn't rank gases by how readily they react.", "rates": [{"celsius": 100, "log10_per_second": {"r²SCAN+rVV10": 11.3, "HSE06-D3(BJ)": 11.3, "rev-vdW-DF2": null, "RPBE": null, "ωB97M-V": 9.2}}, {"celsius": 200, "log10_per_second": {"r²SCAN+rVV10": 11.6, "HSE06-D3(BJ)": 11.6, "rev-vdW-DF2": null, "RPBE": null, "ωB97M-V": 10.0}}, {"celsius": 300, "log10_per_second": {"r²SCAN+rVV10": 11.8, "HSE06-D3(BJ)": 11.8, "rev-vdW-DF2": null, "RPBE": null, "ωB97M-V": 10.4}}, {"celsius": 400, "log10_per_second": {"r²SCAN+rVV10": 11.9, "HSE06-D3(BJ)": 11.9, "rev-vdW-DF2": null, "RPBE": null, "ωB97M-V": 10.8}}]}]}, "notes": ["HSE06-D3(BJ)'s values are less sure, since the program warned of the saddle and the path's end (dispersion reference change)."], "states": {"about": "All of these are r²SCAN+rVV10's, unless a key names another method. An atom's number is its place in the cell, and a bonded neighbour is any atom within about 1.3 times the sum of the covalent radii, which at a saddle can be a mere contact. Energies count from the surface before the step, with any arriving gas far away. An imaginary wavenumber is from DFT's curvature along a direction that the optimiser's model gave, so its size is a lower limit. Stiff vibrations are the harmonic ones above 1300 cm⁻¹, of the atoms around the reacting bonds alone. Atoms' moments are Hirshfeld's. A slab's gap and edges are those of the whole thin slab at its k-points, surface states and underside included, so they aren't the material's own. Where a molecule has no bound empty level, its LUMO is a state of its box. The dipole is the whole cell's, and is positive where its positive end is on top.", "in_order": [{"state": "the surface before the step", "is": "a minimum", "lengths_Å": {"O98–H102": 0.97}, "stiff_vibrations_per_cm": [3731, 3803], "bonded_neighbours_Å": {"O98": "H102 0.97, Si74 1.63", "H102": "O98 0.97", "O106": "H110 0.96, Si82 1.63"}, "bader_charges_e": {"O98": -1.46, "H102": 0.62, "O106": -1.45}, "gap_eV": {"r²SCAN+rVV10": 6.72, "HSE06-D3(BJ)": 7.77}, "band_edges_from_the_vacuum_eV": {"r²SCAN+rVV10": {"highest_filled": -8.31, "lowest_empty": -1.59}, "HSE06-D3(BJ)": {"highest_filled": -9.17, "lowest_empty": -1.4}}, "dipole_e_Å": -0.08}, {"state": "the arriving gas", "is": "a molecule of NiC₁₀H₂₄N₂O₂", "lengths_Å": {"Ni113–O114": 1.83, "Ni113–N118": 1.92}, "bonded_neighbours_Å": {"Ni113": "O133 1.83, O114 1.83, N118 1.92, N137 1.92", "O114": "C115 1.39, Ni113 1.83", "N118": "C120 1.47, C119 1.48, C117 1.49, Ni113 1.92"}, "bader_charges_e": {"Ni113": 0.94, "O114": -1.13, "N118": -1.0}, "homo_lumo_gap_eV": {"r²SCAN+rVV10": 2.04, "HSE06-D3(BJ)": 4.26}}, {"state": "the adsorbed complex", "is": "a minimum off the path, the lowest that was found with the gas whole, which may lie at another site", "energy_eV": -1.8, "lengths_Å": {"Ni113–O114": 1.84, "Ni113–N118": 1.92, "O133–H110": 1.54, "O114–H109": 1.55}, "stiff_vibrations_per_cm": [2560, 3696], "bonded_neighbours_Å": {"H109": "O105 1.02", "H110": "O106 1.03", "Ni113": "O114 1.84, O133 1.85, N118 1.92, N137 1.93", "O114": "C115 1.42, Ni113 1.84", "N118": "C120 1.47, C119 1.48, C117 1.49, Ni113 1.92", "O133": "C134 1.41, Ni113 1.85"}, "bader_charges_e": {"H109": 0.66, "H110": 0.67, "Ni113": 0.95, "O114": -1.12, "N118": -1.01, "O133": -1.13, "sum over the atoms from the gas": 0.16}, "gap_eV": {"r²SCAN+rVV10": 2.28, "HSE06-D3(BJ)": 4.82}, "dipole_e_Å": 0.92}, {"state": "the path's start", "is": "a minimum", "energy_eV": -1.47, "lengths_Å": {"H102–O114": 1.43, "Ni113–O98": 2.19, "O98–H102": 1.05, "Ni113–O106": 3.41, "Ni113–O114": 2.02, "Ni113–N118": 2.06}}, {"state": "the saddle", "is": "a saddle", "energy_eV": -1.46, "lengths_Å": {"H102–O114": 1.28, "Ni113–O98": 2.13, "O98–H102": 1.13, "Ni113–O106": 3.42, "Ni113–O114": 2.06, "Ni113–N118": 2.06}, "angles_deg": {"O98–H102–O114": 154, "Ni113–O114–H102": 69, "H102–O98–Ni113": 68, "O114–Ni113–O98": 68, "N118–Ni113–O98": 96}, "imaginary_wavenumber_per_cm": 149, "stiff_vibrations_per_cm": [1322, 1657, 3275], "bonded_neighbours_Å": {"O98": "H102 1.13, Si74 1.61, Ni113 2.13", "H102": "O98 1.13", "O106": "H110 0.99, Si82 1.61", "Ni113": "O133 1.94, O114 2.06, O98 2.13, N118 2.06, N137 2.09", "O114": "C115 1.43, Ni113 2.06", "N118": "C120 1.47, C119 1.48, C117 1.48, Ni113 2.06"}, "bader_charges_e": {"O98": -1.52, "H102": 0.63, "O106": -1.5, "Ni113": 1.23, "O114": -1.18, "N118": -1.04}, "moments_muB": {"cell": 2.0, "Ni113": 1.63}, "gap_eV": {"r²SCAN+rVV10": 2.59, "HSE06-D3(BJ)": 4.8}, "dipole_e_Å": 1.27}, {"state": "the path's end", "is": "a minimum", "energy_eV": -1.67, "lengths_Å": {"H102–O114": 0.97, "Ni113–O98": 1.91, "O98–H102": 2.39, "Ni113–O106": 3.46, "Ni113–O114": 2.17, "Ni113–N118": 2.09}, "stiff_vibrations_per_cm": [1372, 3074, 3658], "bonded_neighbours_Å": {"O98": "Si74 1.57, Ni113 1.91", "H102": "O114 0.97", "O106": "H110 1.00, Si82 1.60", "Ni113": "O98 1.91, O133 2.00, O114 2.17, N137 2.07, N118 2.09", "O114": "H102 0.97, C115 1.45, Ni113 2.17", "N118": "C120 1.47, C119 1.48, C117 1.48, Ni113 2.09"}, "bader_charges_e": {"O98": -1.56, "H102": 0.61, "O106": -1.51, "Ni113": 1.25, "O114": -1.14, "N118": -1.04}, "moments_muB": {"cell": 2.0, "Ni113": 1.65}, "gap_eV": {"r²SCAN+rVV10": 2.71, "HSE06-D3(BJ)": 4.96}, "dipole_e_Å": 1.23}, {"state": "the surface after the step", "is": "a minimum", "lengths_Å": {"Ni113–O98": 1.78, "Ni113–O106": 3.0}, "stiff_vibrations_per_cm": [3561], "bonded_neighbours_Å": {"O98": "Si74 1.60, Ni113 1.78", "O106": "H110 0.97, Si82 1.62", "Ni113": "O98 1.78, O133 1.82, N137 2.03"}, "bader_charges_e": {"O98": -1.47, "O106": -1.47, "Ni113": 1.16}, "moments_muB": {"cell": 2.0, "Ni113": 1.59, "O133": 0.12, "N137": 0.11}, "gap_eV": {"r²SCAN+rVV10": 2.02, "HSE06-D3(BJ)": 4.28}, "band_edges_from_the_vacuum_eV": {"r²SCAN+rVV10": {"highest_filled": -5.5, "lowest_empty": -3.49}, "HSE06-D3(BJ)": {"highest_filled": -6.62, "lowest_empty": -2.34}}, "dipole_e_Å": 0.94}, {"state": "the leaving gas", "is": "a molecule of C₅H₁₃NO", "lengths_Å": {"H102–O114": 0.97}, "stiff_vibrations_per_cm": [1387, 3644], "bonded_neighbours_Å": {"H102": "O114 0.97", "O114": "H102 0.97, C115 1.42", "N118": "C119 1.45, C120 1.45, C117 1.46"}, "bader_charges_e": {"H102": 0.57, "O114": -1.14, "N118": -1.05}, "homo_lumo_gap_eV": {"r²SCAN+rVV10": 5.38, "HSE06-D3(BJ)": 5.8}}]}, "structures": {"about": "Positions in Å of the reacting groups and the atoms that hold them, with the vacuum along +z. The slab is periodic in its plane, so two bonded atoms may be printed a cell apart. The minima and saddles are r²SCAN+rVV10's.", "the path's start": "Si74 1.19 10.61 12.28; Si82 1.37 15.42 12.80; O98 1.27 11.31 13.74; H102 2.08 11.04 14.36; O106 1.25 14.81 14.28; H110 0.55 14.17 14.55; Ni113 0.88 11.81 15.84; O114 2.68 10.90 15.65; C115 2.63 9.52 15.98; C116 3.90 9.10 16.69; C117 1.42 9.24 16.86; N118 0.20 9.93 16.36; C119 -0.37 9.20 15.21; C120 -0.83 10.00 17.40; H121 2.55 8.93 15.05; H122 3.98 9.60 17.66; H123 3.93 8.02 16.85; H124 4.77 9.37 16.09; H125 1.62 9.62 17.86; H126 1.23 8.16 16.94; H127 -0.77 8.24 15.55; H128 0.40 9.01 14.47; H129 -1.17 9.78 14.76; H130 -0.45 10.52 18.28; H131 -1.69 10.54 17.01; H132 -1.15 8.99 17.70; O133 -0.43 13.21 15.60; C134 -0.56 14.09 16.71; C135 -2.02 14.34 17.07; C136 0.16 13.53 17.93; N137 1.42 12.86 17.56; C138 1.98 12.14 18.70; C139 2.43 13.82 17.08; H140 -0.10 15.06 16.44; H141 -2.56 14.82 16.25; H142 -2.10 14.97 17.96; H143 -2.52 13.38 17.28; H144 0.35 14.33 18.67; H145 -0.47 12.78 18.41; H146 1.25 11.45 19.12; H147 2.86 11.60 18.38; H148 2.27 12.85 19.49; H149 3.32 13.26 16.77; H150 2.06 14.38 16.22; H151 2.70 14.52 17.88", "the saddle": "Si74 1.18 10.62 12.31; Si82 1.37 15.43 12.79; O98 1.27 11.29 13.77; H102 2.10 10.94 14.47; O106 1.25 14.82 14.28; H110 0.55 14.18 14.54; Ni113 0.86 11.78 15.80; O114 2.65 10.79 15.61; C115 2.55 9.41 15.96; C116 3.80 8.96 16.70; C117 1.32 9.19 16.85; N118 0.13 9.93 16.34; C119 -0.46 9.21 15.19; C120 -0.90 10.03 17.38; H121 2.45 8.81 15.04; H122 3.90 9.50 17.64; H123 3.77 7.89 16.90; H124 4.67 9.16 16.08; H125 1.53 9.58 17.85; H126 1.09 8.12 16.94; H127 -0.88 8.25 15.54; H128 0.30 9.00 14.44; H129 -1.25 9.81 14.75; H130 -0.50 10.53 18.26; H131 -1.74 10.60 16.99; H132 -1.25 9.03 17.68; O133 -0.44 13.21 15.59; C134 -0.54 14.09 16.70; C135 -1.99 14.36 17.07; C136 0.19 13.51 17.91; N137 1.42 12.82 17.53; C138 1.98 12.09 18.67; C139 2.45 13.76 17.04; H140 -0.07 15.05 16.43; H141 -2.52 14.85 16.26; H142 -2.05 15.00 17.96; H143 -2.50 13.42 17.29; H144 0.40 14.30 18.65; H145 -0.46 12.77 18.40; H146 1.24 11.41 19.09; H147 2.85 11.53 18.34; H148 2.29 12.79 19.45; H149 3.33 13.19 16.73; H150 2.09 14.33 16.18; H151 2.74 14.45 17.84", "the path's end": "Si74 1.12 10.69 12.40; Si82 1.35 15.45 12.79; O98 1.13 11.38 13.81; H102 2.89 10.30 15.00; O106 1.27 14.82 14.26; H110 0.60 14.14 14.55; Ni113 0.91 11.68 15.68; O114 2.43 10.13 15.83; C115 1.70 8.88 15.70; C116 2.58 7.69 16.00; C117 0.54 8.99 16.68; N118 -0.33 10.15 16.38; C119 -1.23 9.85 15.25; C120 -1.17 10.46 17.53; H121 1.32 8.81 14.68; H122 2.94 7.72 17.03; H123 2.02 6.77 15.84; H124 3.44 7.68 15.33; H125 0.95 9.13 17.68; H126 -0.04 8.06 16.67; H127 -1.95 9.08 15.52; H128 -0.66 9.52 14.38; H129 -1.76 10.76 14.98; H130 -0.55 10.66 18.41; H131 -1.77 11.34 17.31; H132 -1.84 9.62 17.76; O133 -0.33 13.24 15.60; C134 -0.23 14.12 16.70; C135 -1.60 14.55 17.20; C136 0.55 13.46 17.85; N137 1.67 12.63 17.36; C138 2.21 11.82 18.44; C139 2.75 13.47 16.81; H140 0.32 15.02 16.40; H141 -2.14 15.08 16.42; H142 -1.51 15.23 18.06; H143 -2.19 13.69 17.50; H144 0.92 14.22 18.55; H145 -0.12 12.79 18.41; H146 1.43 11.19 18.87; H147 3.00 11.18 18.04; H148 2.63 12.45 19.23; H149 3.54 12.82 16.42; H150 2.38 14.10 16.00; H151 3.17 14.11 17.60"}, "notes_on_the_results": {"doubts": ["The program warned of the lowest product in rev-vdW-DF2 (changed spin).", "Another proposed path, which might be lower, came to nothing in DFT. The path has a hump, at which no saddle was found.", "The total spin changes between the reactants apart and the path's start. The crossing between the spin states wasn't calculated, and may lie higher or slow the step."]}, "run_times": ["search for the step's paths with the learned potential PET-MAD and D3(BJ) (151 atoms): 9,111 s on 16 vCPUs (AMD EPYC).", "first guesses at the step's saddles with the learned potential PET-MAD and D3(BJ) (151 atoms): 623 s on 16 vCPUs (AMD EPYC).", "searches for saddles and their ends with a learned potential, and not DFT, 3 runs (151 atoms): 40 to 408 s each on one shared H100.", "turning groups about their bonds, with no energies: 4 s on 4 vCPUs (Intel Xeon).", "relaxations with a learned potential, and not DFT, 2 runs (131 to 151 atoms): 43 to 48 s each on one shared H100.", "checks of the proposed structures with the learned potential PET-MAD and D3(BJ), 2 runs (151 atoms): 118 to 520 s each on 8 vCPUs (AMD EPYC, Intel Xeon).", "r²SCAN+rVV10 relaxation in our DFT code, with the learned potential PET-MAD choosing the steps, 23 runs (112 to 151 atoms): 40 to 846 s each on 16 vCPUs (AMD EPYC, Intel Xeon).", "r²SCAN+rVV10 single point in our DFT code, with a search for lower electronic states, 25 runs (112 to 151 atoms): 43 to 597 s each on 16 vCPUs (AMD EPYC, AMD EPYC 9755, Intel Xeon, Intel Xeon 6975P-C).", "r²SCAN+rVV10 relaxation of a molecule in our DFT code, with the learned potential PET-MAD choosing the steps (39 atoms): 80 s on 16 vCPUs (Intel Xeon).", "r²SCAN+rVV10 single point of a molecule in our DFT code, with a search for lower electronic states (39 atoms): 86 s on 16 vCPUs (AMD EPYC).", "r²SCAN+rVV10 search for saddles and their ends in our DFT code, with the learned potential PET-MAD choosing the steps, 2 runs (151 atoms): 5,994 to 22,258 s each on 16 vCPUs (Intel Xeon).", "search for the lowest product with the learned potential PET-MAD and D3(BJ) (151 atoms): 629 s on 16 vCPUs (AMD EPYC).", "r²SCAN+rVV10 relaxation of a molecule in our DFT code, with the learned potential PET-MAD choosing the steps, 2 runs (20 atoms): 45 to 62 s each on 8 vCPUs (Intel Xeon).", "r²SCAN+rVV10 single point of a molecule in our DFT code, with a search for lower electronic states, 2 runs (20 atoms): 57 to 72 s each on 8 vCPUs (AMD EPYC 9755, Intel Xeon).", "rev-vdW-DF2 single point in our DFT code, with a search for lower electronic states, 2 runs (112 to 131 atoms): 34 to 112 s each on 16 vCPUs (AMD EPYC).", "RPBE single point in our DFT code, with a search for lower electronic states, 2 runs (112 to 131 atoms): 29 to 84 s each on 16 vCPUs (AMD EPYC).", "HSE06-D3(BJ) single point in our DFT code, with a search for lower electronic states (131 atoms): 388 s on 16 vCPUs (AMD EPYC).", "ωB97M-V single point in our DFT code, with a search for lower electronic states (131 atoms): 1,760 s on 16 vCPUs (AMD EPYC).", "rev-vdW-DF2 single point of a molecule in our DFT code, with a search for lower electronic states (39 atoms): 68 s on 16 vCPUs (Intel Xeon).", "RPBE single point of a molecule in our DFT code, with a search for lower electronic states (39 atoms): 31 s on 16 vCPUs (AMD EPYC).", "HSE06-D3(BJ) single point of a molecule in our DFT code, with a search for lower electronic states (39 atoms): 19 s on one H100.", "ωB97M-V single point of a molecule in our DFT code, with a search for lower electronic states (39 atoms): 1,276 s on 16 vCPUs (Intel Xeon 6975P-C).", "rev-vdW-DF2 single point of a molecule in our DFT code, with a search for lower electronic states (20 atoms): 32 s on 8 vCPUs (AMD EPYC 9755).", "RPBE single point of a molecule in our DFT code, with a search for lower electronic states (20 atoms): 15 s on 8 vCPUs (AMD EPYC 9755).", "HSE06-D3(BJ) single point of a molecule in our DFT code, with a search for lower electronic states (20 atoms): 38 s on 8 vCPUs (AMD EPYC).", "ωB97M-V single point of a molecule in our DFT code, with a search for lower electronic states (20 atoms): 86 s on 8 vCPUs (AMD EPYC).", "HSE06-D3(BJ) single point in our DFT code, with a search for lower electronic states (112 atoms): 18 s on one H200.", "ωB97M-V single point in our DFT code, with a search for lower electronic states (112 atoms): 29 s on one H200.", "rev-vdW-DF2 single points on 4 structures in our DFT code, with a search for lower electronic states (151 atoms): 434 s on 16 vCPUs (AMD EPYC).", "RPBE single points on 4 structures in our DFT code, with a search for lower electronic states (151 atoms): 360 s on 16 vCPUs (Intel Xeon 6975P-C).", "HSE06-D3(BJ) single points on 4 structures in our DFT code, with a search for lower electronic states (151 atoms): 2,744 s on 16 vCPUs (AMD EPYC).", "a run of our DFT code that needed more memory (131 atoms): 1,540 s on 16 vCPUs (Intel Xeon).", "ωB97M-V single points on 4 structures in our DFT code, with a search for lower electronic states (151 atoms): 283 s on one H100.", "r²SCAN+rVV10 force constants by finite differences in our DFT code, 6 runs (39 to 151 atoms): 422 to 3,579 s each on 16 vCPUs (AMD EPYC, Intel Xeon).", "r²SCAN+rVV10 force constants by finite differences in our DFT code (20 atoms): 316 s on 8 vCPUs (AMD EPYC 9755)."]}